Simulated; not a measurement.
{"formula": "CaMgS2", "space_group": "R-3m", "property": "band gap", "method": {"name": "HSE06, without phonons or spin–orbit coupling, but for the values that name the coupling", "program": "dft", "known_error": "In our tests on 150 semiconductors to which it gave 1 to 4 eV, HSE06 missed the measured gap by 0.3 eV on average, and was up to about 1 eV too narrow in ionic ones."}, "notes": ["Coordinates of k are in the reciprocal axes of the conventional cell."], "values": {"band_gap_eV": 3.8, "gap_type": "indirect", "valence_top_at": "Γ", "conduction_bottom_at": "zone-boundary point k = (0, 0.5, 1)", "least_direct_gap_eV": 4.69, "least_direct_gap_at": "Γ", "band_gap_with_spin_orbit_eV": 3.79}, "structure": {"cell": {"a": 3.855, "c": 18.884}, "sites": [["Ca", "3a", 0, 0, 0], ["Mg", "3b", 0, 0, 0.5], ["S", "6c", 0, 0, 0.2431]], "relaxed_in": "r²SCAN", "starting_structure": "a calculated one from the Materials Project"}, "ground_state": {"method": "r²SCAN", "program": "dft", "energy_above_hull_meV_per_atom": 28, "band_gap_eV": 3.2, "magnetic_order": "none"}, "notes_on_the_results": {"notes": ["The gap with spin–orbit coupling is HSE06's, less the 0.01 eV that the coupling takes from the gap in r²SCAN on this structure."]}, "run_times": {"this_property": ["HSE06 single point with band energies (4 atoms, 64 k-points, bands at 1 k-point): 6 s on 16 vCPUs (AMD EPYC).", "r²SCAN+SOC single point with band energies (4 atoms, 108 k-points, with a search for the band edges over many further k-points): 7 s on 4 vCPUs (AMD EPYC).", "Together these used 2.1 vCPU-minutes.", "Of these, the runs added for a study of the band edges with spin–orbit coupling (methods run: r²SCAN+SOC) used 28 vCPU-seconds.", "A calculation may also rest on runs that weren't added for it."]}}